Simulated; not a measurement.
{"formula": "BaPdScTe3", "space_group": "P2_1/m", "property": "electric field gradients and quadrupole couplings", "method": {"name": "r²SCAN+rVV10", "program": "our DFT code", "known_error": "In our tests on 74 crystals, 83 quadrupole couplings of various elements lay typically 10% from the measured ones, and within 25% four times in five, though small ones can be far off."}, "notes": ["The gradients are for atoms at rest. Vzz is the tensor's principal value of largest size. A coupling is the size of eQVzz/h, for the isotope's tabulated quadrupole moment Q (Stone, IAEA, INDC(NDS)-0833, 2021). A site's number counts its element's sites in the structure's order.", "Spin–orbit coupling is left out, which can move the gradients at and beside Te. In our tests it moved some heavy elements' by next to nothing, and Bi's in Bi₂Se₃ by over half.", "The gradient at Pd is what is left of large parts that cancel. In our repeats of gradients over 0.3 × 10²¹ V/m² that passed our other checks, our DFT code's and VASP's sizes differed by over a quarter at 3 of 36 sites of Pd and 12 of 55 of Pt."], "caution": "Some of these results are doubtful; see the notes after them.", "values": {"sites": {"Ba": {"Vzz_1e21_V_per_m2": 3.37, "asymmetry": 0.6, "isotope": "137Ba", "quadrupole_coupling_size_MHz": 19.2, "highest_NQR_line_MHz": 10.2}, "Pd": {"Vzz_1e21_V_per_m2": 7.66, "asymmetry": 0.9, "isotope": "105Pd", "quadrupole_coupling_size_MHz": 122, "highest_NQR_line_MHz": 32.8}, "Sc": {"Vzz_1e21_V_per_m2": -0.89, "asymmetry": 0.81, "Vzz_axis": "at 26° to its shortest bond (to Te)", "isotope": "45Sc", "quadrupole_coupling_size_MHz": 4.74, "highest_NQR_line_MHz": 0.944}, "Te1": {"Vzz_1e21_V_per_m2": 8.83, "asymmetry": 0.47}, "Te2": {"Vzz_1e21_V_per_m2": -2.84, "asymmetry": 0.03}, "Te3": {"Vzz_1e21_V_per_m2": -28.6, "asymmetry": 0.07}}}, "structure": {"cell": {"a": 8.861, "b": 4.348, "c": 9.843, "beta": 105.82}, "sites": [["Ba", "2e", 0.1967, 0.25, 0.2551], ["Pd", "2e", 0.082, 0.25, 0.5826], ["Sc", "2e", 0.6798, 0.25, 0.1522], ["Te", "2e", 0.1107, 0.25, 0.8758], ["Te", "2e", 0.5462, 0.25, 0.841], ["Te", "2e", 0.7654, 0.25, 0.4576]], "relaxed_in": "r²SCAN+rVV10", "starting_structure": "a calculated one from the Alexandria database"}, "ground_state": {"method": "r²SCAN+rVV10", "program": "our DFT code", "energy_above_hull_meV_per_atom": 58, "magnetic_order": "none"}, "notes_on_the_results": {"notes": ["At Ba, Pd, Te1, Te2 and Te3, a coarser mesh of k-points may change the gradient by up to a quarter, or by 0.04 × 10²¹ V/m² where it is small.", "Where the asymmetry is near 1, Vzz's sign and axis say little."]}, "run_times": {"this_property": ["Our DFT code, r²SCAN+rVV10 single point with electric field gradients, 2 runs (12 atoms): 18 s (240 k-points) and 30 s (504 k-points) on 16 vCPUs (AMD EPYC)."]}}